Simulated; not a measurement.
{"formula": "AcIrSbO", "space_group": "P4/nmm", "property": "plasma frequency and Fermi velocity", "method": {"name": "r²SCAN", "program": "The DFT code and BoltzTraP2 26.3.1", "known_error": "In our tests on 28 metals, its plasma frequencies missed the measured ones by 13% in the median and were mostly too high, most of all in the magnets Fe and FeSn, at 1.7 and 2.6 times the measured."}, "notes": ["BoltzTraP2 interpolated the bands from 288 irreducible k-points. The sums over the Fermi surface are at 300 K, without spin–orbit coupling. The plasma frequency is Drude's, unscreened. All electrons are taken to have one mean free path λ, which isn't calculated. Correlations that make electrons heavier are left out."], "values": {"plasma_frequency_eV": 3.02, "rms_fermi_velocity_1e5_m_per_s": 4.86, "resistivity_times_mean_free_path_1e-16_ohm_m2": 26.8, "lowest_plasma_frequency_eV": 0.83, "highest_plasma_frequency_eV": 3.65, "resistivity_times_mean_free_path_along_best_axis_1e-16_ohm_m2": 18.4, "resistivity_times_mean_free_path_along_worst_axis_1e-16_ohm_m2": 293}, "structure": {"origin_choice": 2, "cell": {"a": 4.281, "c": 9.353}, "sites": [["Ac", "2c", 0.25, 0.25, 0.366], ["Ir", "2a", 0.75, 0.25, 0], ["Sb", "2c", 0.25, 0.25, 0.8397], ["O", "2b", 0.75, 0.25, 0.5]], "relaxed_in": "r²SCAN", "starting_structure": "a calculated one from the Alexandria database"}, "ground_state": {"method": "r²SCAN", "program": "dft", "energy_above_hull_meV_per_atom": 12, "magnetic_order": "none"}, "notes_on_the_results": {"notes": ["The plasma frequency is 3.65 eV in the ab plane and 0.83 along c, with a root mean square of 3.02. On their own k-mesh, these sums have 0.32 states per eV and atom at the Fermi level.", "The resistivity times λ is 18.4 × 10⁻¹⁶ Ω m² in the ab plane and 293 along c, with a harmonic mean of 26.8."]}, "run_times": {"this_property": ["r²SCAN single point with band energies, 2 runs (8 atoms, 294 k-points): 25 s (bands at 56 k-points) and 34 s (bands at 126 k-points) on 4 vCPUs (Intel Xeon).", "r²SCAN single point with band energies, 3 runs (8 atoms, 294 k-points): from 17 s (bands at 320 k-points) to 31 s (bands at 288 k-points) on 16 vCPUs (Intel Xeon), summing to 74 s.", "BoltzTraP2, band interpolation and Boltzmann transport, 3 runs (8 atoms, 4 bands): from 3 s (56 irreducible k-points) to 4 s (288 irreducible k-points) on 4 vCPUs (AMD EPYC), summing to 10 s.", "Together these used 24 vCPU-minutes."]}}